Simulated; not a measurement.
{"fragment": "SiF4", "formula": "SiF4", "covered_by": "Cl*, 8 in the cell, or 5.2 a nm²", "face": "NbSi₂(10-12)", "about": "Part of a network of reactions for the thermal atomic layer deposition of NbSi2 on itself. The slab was cut from the crystal at rev-vdW-DF2's lattice (a = 4.810, c = 6.607 Å), and is 7.6 Å thick, with its lowest 52% of atoms held and Si outermost. In rev-vdW-DF2 it had the lowest surface energy, by only 1 to 3%, of 24 endings of 6 low-index faces that aren't polar, each in its smallest cell, at chemical potentials midway between those of the film's equilibria with its two neighbouring solids. In rev-vdW-DF2's tests of this slab with Cl, CO and an adatom, a finer k-mesh than the energies' moved an energy of adsorption by up to 0.006 eV (0.5%), a wider cell (where the site was the same) by 0.01 eV (1.0%), and more held layers by 0.03 eV (2.5%), where the percentages are of those energies' mean size.", "method": "Plane-wave PAW DFT in our DFT code. rev-vdW-DF2 made the structures and vibrations, from starts that learned potentials proposed, and r²SCAN+rVV10, optB88-vdW and RPBE are single points on those structures. optB88-vdW is close kin to rev-vdW-DF2, so their agreement shows little. RPBE has no dispersion, so it binds large fragments too weakly, to the slab and to each other. A star marks what is adsorbed. Energies are electronic, with no zero-point energy unless they say so. PET-MAD ran with D3 dispersion. The slab is Nb27Si60, with its lowest 45 atoms held, in a cell of 1.53 nm² by 25 Å, with a dipole correction. Its k-mesh is 2×2 shifted for structures and 3×3 shifted for energies, which are extrapolated from a Gaussian smearing of 0.2 eV. Each energy had a search for lower electronic states. rev-vdW-DF2's also tested for a magnet, and the other methods have spin only where it found one. In a bond or a structure the slab's atoms are marked (s) and the layer's (l), and z is from the slab's highest atom under the layer alone. Atoms count as bonded within 1.22 times the sum of their covalent radii plus 0.1 Å, and hollows of different stacking aren't told apart. Wavenumbers are with the slab held still, so by the reduced mass the stretch of a bond to one of its atoms is too low, by up to about half where that atom is much the lighter. The layer is held still too, so the stretch of a heavy atom's bond to one of its light atoms can be several times too low. The layer's copies are spectators, and whatever the equation names is added to them. Every structure has that same count, which stay whole on the slab but are arranged anew, and its energy is taken against the layer alone, as its own search arranged it, which needn't be the lowest way. What is added can squeeze the spectators into the rest of a small cell, which can cost more than on a wide face at this coverage. Only a metal atom that is added, bare or in a complex, may bond to spectators, and not if one of its ligands is their like. Any other bond to one counts as another species, and so as another step. Whether such a layer would form, or last at a process's temperature, isn't tested here.", "the_layer_alone_in_rev-vdW-DF2": {"copies_by_their_bonds": {"Cl to 1 Nb and 1 Si": 6, "Cl to 1 Si": 2}}, "known_errors": ["Against 9 binding energies of H, O and small molecules on Ru, Rh and Ir, derived from measurements, the mean absolute error was 0.33 eV (29% of the mean size) in rev-vdW-DF2, 0.49 (43%) in r²SCAN+rVV10, 0.33 (29%) in optB88-vdW and 0.29 (25%) in RPBE. In rev-vdW-DF2, all of them were too strong. RPBE's error is mostly that of NH₃ and two alkanes, which it binds too weakly or not at all. In rev-vdW-DF2, 7 differences between them of over 0.2 eV (0.61 on average) were 25% off, and 100% had the right sign. So rev-vdW-DF2 missed our pass mark (0.2 eV and 25%, with differences under 50% off and 85% right in sign). Trends between faces are barely tested. No measured case had a halogen, a precursor or a large ligand, or was on Mo or a compound.", "That check is of clean faces. Among spectators only two values were checked, water's binding among O on Ru and CO's barrier to burning among O on Rh (with 0.44 of a layer, against the measured 0.5), and the mean absolute error was 0.18 eV (20% of the mean size) in rev-vdW-DF2, 0.33 (37%) in r²SCAN+rVV10, 0.18 (21%) in optB88-vdW and 0.27 (30%) in RPBE. These are too few for a pass.", "A lower arrangement may exist. A fragment that is no step's reactant has seldom had such a start.", "Of 161 random states and tops on covered faces, a search twice as long from another seed found one lower by over 0.1 eV for 29 (18%), by 1.12 eV at most, and only a higher one for 25. It found one for 1 of the 2 that had none.", "In 14 random cases with no spin in the narrower cells, VASP's r²SCAN+rVV10 gave the saddles' heights over their two ends within 0.008 eV of this program's on average (1.0% of their mean size), and 0.04 eV at worst."], "search": "The learned potential PET-MAD relaxed 112 starts, and then 64 changes to the lowest. The starts brought the free molecule down onto the layer or into a hole in it, or took its poses from the clean face, so a lower form may lie behind a barrier. Another learned potential relaxed the lowest again. DFT relaxed 5 of the proposed structures.", "reaction": "SiF4(g) → SiF4*", "its_energy_eV": {"covered": {"rev-vdW-DF2": -0.24, "r²SCAN+rVV10": -0.31, "optB88-vdW": -0.34, "RPBE": 0.15, "range": "0.49 eV, 188% of their mean size (0.10 eV without RPBE)", "signs": "differ, but only by RPBE's"}, "clean": {"rev-vdW-DF2": -0.22, "r²SCAN+rVV10": -0.26, "optB88-vdW": -0.3, "RPBE": 0.08}}, "rise_from_the_clean_face_eV": {"rev-vdW-DF2": -0.02, "r²SCAN+rVV10": -0.04, "optB88-vdW": -0.04, "RPBE": 0.07, "range": "0.11 eV, of values near zero (0.02 eV without RPBE)", "signs": "differ, but only by RPBE's"}, "in_rev-vdW-DF2": {"bonded": "it lies clear of the slab", "bonded_on_the_clean_face": "no bond to the slab", "bonds_to_the_slab_Å": "none, and the nearest contact is 3.34 Å", "own_bonds_Å": {"F1–Si2": 1.57, "Si2–F3": 1.57, "Si2–F4": 1.57, "Si2–F5": 1.58}, "bader_charge_e": -0.04, "bader_charges_e": {"F1": -0.84, "Si2": 3.31, "F3": -0.83, "F4": -0.83, "F5": -0.85}, "work_function_eV": {"the_layer_alone": 5.1, "with_it": 5.14}, "wavenumbers_cm-1": "17 29 37 44 56 63 249 255 354 361 368 752 967 975 985", "to_the_nearest_spectators_Å": ["F1–Cl(l) 3.38", "Si2–Cl(l) 3.54", "Si2–Cl(l) 3.64"], "structure_Å": "F1 0.00 0.00 3.38; Si2 1.50 0.03 3.85; F3 1.78 1.39 4.58; F4 1.78 -1.16 4.84; F5 2.47 -0.07 2.61; Cl(l) -2.50 -1.14 1.42; Cl(l) 0.89 -2.95 2.03; Cl(l) 0.63 2.58 1.40"}, "run_times": ["a search for a fragment's layers with the learned potential PET-MAD (107 atoms): 3,596 s on 16 vCPUs (AMD EPYC).", "anneals by molecular dynamics, and relaxations with a learned potential, and not DFT (95 atoms): 55 s on one shared H100.", "relaxations with a learned potential, and not DFT, 2 runs (95 to 100 atoms): 1 to 2 s each on one shared H100.", "rev-vdW-DF2 relaxation of a slab in our DFT code, 9 runs (95 to 100 atoms): 61 to 332 s each on 16 vCPUs (AMD EPYC, Intel Xeon).", "rev-vdW-DF2 single point on a slab in our DFT code, with a search for lower electronic states, 4 runs (95 to 100 atoms): 81 to 534 s each on 16 vCPUs (AMD EPYC, Intel Xeon).", "a search for a fragment's poses with the learned potential PET-MAD (92 atoms): 223 s on 16 vCPUs (AMD EPYC).", "a search for a fragment's poses among spectators with the learned potential PET-MAD (100 atoms): 482 s on 16 vCPUs (AMD EPYC).", "r²SCAN+rVV10 single point on a slab in our DFT code, with a search for lower electronic states, 2 runs (95 to 100 atoms): 136 to 206 s each on 16 vCPUs (AMD EPYC).", "optB88-vdW single point on a slab in our DFT code, with a search for lower electronic states, 2 runs (95 to 100 atoms): 60 to 67 s each on 16 vCPUs (AMD EPYC).", "RPBE single point on a slab in our DFT code, with a search for lower electronic states, 2 runs (95 to 100 atoms): 38 to 49 s each on 16 vCPUs (AMD EPYC).", "rev-vdW-DF2 force constants of an adsorbate by finite differences in our DFT code (100 atoms): 611 s on 16 vCPUs (AMD EPYC)."]}